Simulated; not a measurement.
{"formula": "Mn2Si2O7", "space_group": "Cmcm", "property": "electric field gradients and quadrupole couplings", "method": {"name": "r²SCAN+U (U = 1.7 eV on Mn)", "program": "dft", "known_error": "In our tests on 74 crystals, none a known magnet or with a U, 83 quadrupole couplings lay typically 10% from the measured ones, but small ones can be far off, and in four salts with nearly degenerate d orbitals Fe's Mössbauer splittings were mostly 1.6 to 3 times too large."}, "notes": ["The gradients are for atoms at rest. Vzz is the tensor's principal value of largest size. A coupling is the size of eQVzz/h, for the isotope's tabulated quadrupole moment Q (Stone, IAEA, INDC(NDS)-0833, 2021). A site's number counts its element's sites in the structure's order.", "The gradients are those of the magnetic state, whose order, uneven filling of the orbitals or slight distortion can give a site a gradient or an asymmetry that the structure's symmetry forbids. Where it makes a site's atoms differ, the largest is given. An NQR line leaves out the hyperfine field of that order, which would split it.", "The remaining notes are on the crystal's structure and ground state.", "In our tests on oxides, the gap in r²SCAN with a U missed measured ones by 0.5 eV on average, and was about as often too wide as too narrow.", "r²SCAN+U can choose the wrong magnetic order, or give one to a crystal that really has none."], "caution": "The crystal's structure or ground state is in some doubt; see the notes after the results.", "values": {"sites": {"Mn1": {"Vzz_1e21_V_per_m2": -1.56, "asymmetry": 0.1, "Vzz_axis": "along b", "isotope": "55Mn", "quadrupole_coupling_size_MHz": 12.4, "highest_NQR_line_MHz": 3.73}, "Mn2": {"Vzz_1e21_V_per_m2": 2.29, "asymmetry": 0.34, "Vzz_axis": "along b", "isotope": "55Mn", "quadrupole_coupling_size_MHz": 18.3, "highest_NQR_line_MHz": 5.36}, "Si": {"Vzz_1e21_V_per_m2": 3.48, "asymmetry": 0.79}, "O1": {"Vzz_1e21_V_per_m2": -7.21, "asymmetry": 0.66, "isotope": "17O", "quadrupole_coupling_size_MHz": 4.46, "highest_NQR_line_MHz": 1.25}, "O2": {"Vzz_1e21_V_per_m2": 8.7, "asymmetry": 0.47, "isotope": "17O", "quadrupole_coupling_size_MHz": 5.38, "highest_NQR_line_MHz": 1.55}, "O3": {"Vzz_1e21_V_per_m2": -7.51, "asymmetry": 0.69, "isotope": "17O", "quadrupole_coupling_size_MHz": 4.65, "highest_NQR_line_MHz": 1.3}}}, "structure": {"cell": {"a": 5.272, "b": 8.201, "c": 12.307}, "sites": [["Mn", "4a", 0, 0, 0], ["Mn", "4c", 0, 0.0312, 0.25], ["Si", "8f", 0, 0.3393, 0.6321], ["O", "4c", 0, 0.7619, 0.25], ["O", "8f", 0, 0.2177, 0.5332], ["O", "16h", 0.245, 0.0462, 0.1356]], "relaxed_in": "r²SCAN+U (U = 1.7 eV on Mn)", "starting_structure": "a calculated one from the Alexandria database"}, "ground_state": {"method": "r²SCAN+U", "program": "dft", "energy_above_hull_meV_per_atom": 92, "magnetic_order": "antiferromagnetic"}, "notes_on_the_results": {"notes": ["By Löwdin's projections, Mn1's d orbitals hold 4.96 electrons, and dxy + dx²−y² − (dxz + dyz)/2 − dz² is +0.35, with z along the axis of Vzz; Mn2's d orbitals hold 4.98 electrons, and dxy + dx²−y² − (dxz + dyz)/2 − dz² is −0.37, with z along the axis of Vzz. These counts move charge from anions to cations, so they compare only between sites with like neighbours, and to about 0.03 electron. A positive imbalance makes Vzz more positive, but uneven p orbitals, which aren't counted, often outweigh it.", "The remaining notes are on the crystal's structure and ground state.", "The electrons with a U may settle in several states, and this is the lowest that a search found in this cell."]}, "run_times": {"this_property": ["r²SCAN+U single point with electric field gradients (44 atoms, 90 k-points, spin-polarised): 48 s on 16 vCPUs (AMD EPYC).", "r²SCAN+U single point (44 atoms, 90 k-points, spin-polarised): 56 s on 16 vCPUs (AMD EPYC).", "Together these used 28 vCPU-minutes."]}}